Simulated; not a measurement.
{"formula": "CaTbMo2O8", "space_group": "I-4", "property": "refractive index and optical absorption", "method": {"name": "r²SCAN+U by independent particles, moved to HSE06's gap, without excitons, local fields, phonons or spin–orbit coupling", "program": "our DFT code", "known_error": "We have no test on magnets or with 4f electrons held in the core, and in our tests on 54 other crystals with direct gaps over 1.2 eV, it missed the refractive index measured below the gap by 3% on average."}, "notes": ["In a magnet one shift for all transitions is crude, and those within an ion's own shell, which colour many such crystals, are missing. The 4f electrons of Tb are held in the core, so every transition from or to them is missing, and the real crystal can absorb light below these onsets.", "The onsets share the error of HSE06's gap. In our one test on a magnet of a 4d or 5d metal HSE06's gap was about 2 eV wider than the measured one, and in 44 magnetic insulators of 3d metals it missed by 0.7 eV on average.", "The remaining notes are on the crystal's structure and ground state.", "Tb is calculated as trivalent, with its 4f electrons held in the core, so their moment and levels are left out. Its PAW file is pslibrary's, regenerated with an added f projector that was set by agreement with VASP.", "Tb's filled 4f level can really lie above the anions' bands, and narrow the gap greatly.", "The gap in r²SCAN+U may be too narrow, but a U on Mo or W can also open a gap in a crystal that is really a metal.", "r²SCAN+U can choose the wrong magnetic order, or give one to a crystal that really has none.", "A U can give moments to a compound with one d electron that really has none, as it does the metal SrVO₃, and VO₂, whose ions really pair."], "caution": "Some of these results are doubtful; see the notes after them.", "structure": {"cell": {"a": 5.204, "c": 11.244}, "sites": [["Ca", "2a", 0, 0, 0], ["Tb", "2c", 0, 0.5, 0.25], ["Mo", "2b", 0, 0, 0.5], ["Mo", "2d", 0, 0.5, 0.75], ["O", "8g", 0.158, 0.2412, 0.4148], ["O", "8g", 0.1712, 0.7567, 0.8313]], "relaxed_in": "r²SCAN+U (U = 2.7 eV on Mo)", "starting_structure": "a calculated one from the Alexandria database"}, "values": {"refractive_index_at_long_wavelengths": 2.22, "electronic_permittivity": 4.95, "refractive_index_at_589_nm": 2.1, "refractive_index_at_589_nm_by_polarisation": {"across c": 2.16, "along c": 1.99}, "birefringence_at_long_wavelengths": 0.065, "birefringence_at_589_nm": 0.174, "abbe_number": null, "onset_of_direct_absorption_at_1_per_μm_eV": 1.59, "onset_above_band_gap_eV": 0.02, "onset_of_direct_absorption_at_10_per_μm_eV": 1.73, "direct_absorption_at_589_nm_per_μm": 1.2, "efficiency_of_an_ideal_solar_cell_0.5_μm_thick_by_direct_absorption_percent": 17.1}, "ground_state": {"method": "r²SCAN+U", "program": "our DFT code", "energy_above_hull_meV_per_atom": 28, "magnetic_order_without_4f_moments": "antiferromagnetic"}, "notes_on_the_results": {"notes": ["Every transition is moved up by 0.34 eV, which makes the least direct gap 1.59 eV, as in HSE06. That is also its band gap, to within 0.02 eV.", "The transition across r²SCAN+U's least direct gap is weak: its Kane energy 2|p|²/m is 0.02 eV, as a mean over polarisations (0.02 across c and 0.00 along c). No transition at that point up to 3.0 eV higher has a mean Kane energy of 1 eV.", "The polarisations' onsets lie close together: their spread, from where one reaches 1 per μm to where all do, is 0.01 eV.", "Up to 9 eV, the mean ε₂, smoothed by 0.1 eV, has peaks of 1.5 at 1.7 eV, 4.7 at 5.7 eV, 4.7 at 6.3 eV and 6.7 at 8.6 eV.", "Light of 589 nm lies above the direct gap, so the index there is the real part of a complex one, which we haven't tested and which can change fast with the wavelength. The mean index rises by 0.1611 from 656 to 486 nm, for an Abbe number of 6.8, which doesn't count, since the crystal absorbs at or near those wavelengths.", "Sunlight (AM1.5G) offers 26.3 mA/cm² above the band gap of 1.58 eV, of which a film 500 nm thick on a mirror, with no reflection at its front, absorbs 14.8. With only the radiative loss of a perfect absorber with that gap, a film's efficiency would be 17.1%.", "The order of its spins splits polarisations that the given structure makes alike, so the spread of the onsets is unsure, and the birefringence may owe something to that order.", "HSE06 can hold up moments and open a false gap in a compound of a 4d or 5d metal that is really a metal, as many ruthenates and molybdates are."]}, "run_times": {"this_property": ["Our DFT code, HSE06 single point with band energies, 2 runs (24 atoms, 24 k-points, bands at 5 k-points, spin-polarised): 5.5 to 6.1 min each on 16 vCPUs (AMD EPYC).", "Our DFT code, PBEsol+U single point, 2 runs (24 atoms, 12 k-points, spin-polarised): 19 to 22 s each on 4 vCPUs (AMD EPYC).", "Our DFT code, PBEsol+U search for the lowest filling of the orbitals (24 atoms, 12 k-points, spin-polarised, light settings): 69 s on 4 vCPUs (AMD EPYC).", "Our DFT code, r²SCAN+U single point with independent-particle optics (24 atoms, 128 k-points, 64-point k-mesh for the optics, 205 bands, k·p interpolation between the k-points, spin-polarised): 3.3 min on 16 vCPUs (Intel Xeon).", "Our DFT code, r²SCAN+U single point with independent-particle optics (24 atoms, 128 k-points, 1 k-point for the optics, 71 empty bands, spin-polarised): 69 s on 16 vCPUs (AMD EPYC).", "Together these used 4.4 vCPU-hours."]}}